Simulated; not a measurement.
{"formula": "FrNp2O7", "space_group": "P2/m", "property": "magnetic ground state among collinear orders", "method": {"name": "r²SCAN", "program": "dft", "known_error": "On compounds of Ce, Yb and the actinides in our tests, it told rightly whether a magnet has a net moment or is an antiferromagnet in 29 of 41, and gave moments to 30 of 43 that have no magnetic order."}, "notes": ["The moments are spins alone, and a site's is that within a sphere whose radius is about 0.4 of its atom's shortest bond.", "The values with spin–orbit coupling rest on a further run, with no atom moved and the spins started along c. All the others leave it out.", "Nearly all the compounds of Fr from which the hull is built are copies of like elements' compounds, so a missing competing phase is likelier than usual.", "A partly filled 5f shell has several states in r²SCAN, and a calculation can end in one that is up to 0.1 eV per atom above the lowest, with another gap and another ranking of the magnetic orders.", "The moments on neptunium are the spins alone, without the orbital moment, which opposes the spin and is usually as large or larger. The real moments on neptunium, and their order, may be quite different, or they may vanish.", "r²SCAN puts the filled 5f levels of neptunium too high and the empty ones too low, so the real gap may be much wider than r²SCAN's, as it was by 1.5 to 2 eV in our tests of three dioxides."], "caution": "Some of these results are doubtful; see the notes after them.", "structure": {"cell": {"a": 6.699, "b": 4.178, "c": 7.033, "beta": 106.75}, "sites": [["Fr", "1a", 0, 0, 0], ["Np", "2n", 0.3846, 0.5, 0.6897], ["O", "1e", 0.5, 0.5, 0], ["O", "2m", 0.3843, 0, 0.6901], ["O", "2n", 0.1224, 0.5, 0.7084], ["O", "2n", 0.3444, 0.5, 0.3391]], "relaxed_in": "r²SCAN", "starting_structure": "a guess, made by putting other elements into another crystal's structure, with its cell estimated from like compounds, by learned potentials and a fit to DFT's volumes"}, "values": {"magnetic_order": "antiferromagnetic", "kind_of_order_is_decided_in_this_method": true, "net_moment_μB_per_formula_unit": 0.0, "site_moments_μB": {"Np": [0.44, -0.44]}, "with_spin_orbit": {"sizes_of_spin_moments_μB": {"Np": 0.38}}, "without_it_on_the_same_k_points": {"sizes_of_spin_moments_μB": {"Np": 0.44}}, "list_of_orders": [{"order": "the ground state's order (spins opposed in all of the Np–Np pairs at 4.18 Å and all at 5.07 Å)", "energy_meV_per_magnetic_atom": -3.7}, {"order": "spins opposed in all of the Np–Np pairs at 4.18 Å and none at 5.07 Å", "energy_meV_per_magnetic_atom": -3.6}, {"order": "spins opposed in 2/3 of the Np–Np pairs at 4.18 Å and all at 5.07 Å", "energy_meV_per_magnetic_atom": -3.1}, {"order": "spins opposed in 2/3 of the Np–Np pairs at 4.18 Å and none at 5.07 Å", "energy_meV_per_magnetic_atom": -3.1}, {"order": "parallel spins", "energy_meV_per_magnetic_atom": 0}]}, "ground_state": {"method": "r²SCAN", "program": "dft", "energy_above_hull_meV_per_atom": 58}, "notes_on_the_results": {"notes": ["By their coarse meshes of k-points, the list's energies can be several meV off.", "Spins are parallel out to 3.45 Å, and opposed in all of the Np–Np pairs at 4.18 Å and in all at 5.07 Å. The spins form alternating (111) layers, 2.9 Å apart. The pairs that O bridges at over 140° are Np–O–Np at 4.18 Å (180°), all opposed.", "This is the lowest state found from 18 collinear starts. The list's distances and energies, per Np, are from rougher runs with fewer k-points, on the structure relaxed from parallel spins. With the full k-points, and relaxed only where that promised a gain, this state lies 3.7 meV per Np below parallel spins. Relaxing this order promised next to no gain, so its structure is the one to which the parallel start relaxed. The list leaves out further states, from −0.5 up."]}}